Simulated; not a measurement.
{"formula": "DyCr6Ge6", "space_group": "Amm2", "property": "surface energy and work function", "of": {"face": "(1 0 0)", "termination": "half a plane of DyGe2, with 3 Cr at 2.08 Å beneath it as cut"}, "method": {"name": "r²SCAN on a slab", "program": "our DFT code", "known_error": "In our r²SCAN tests on four faces of Fe and Ni, work functions were 0.25 to 1.0 eV too low, and Fe's mean surface energy matched measurement; other magnets' are untested."}, "notes": ["The slab was started in the crystal's magnetic order, and no other was tried at the face.", "The surface stress is rough: in our test on one face of a metal, it went from 0.8 to 1.9 N/m with the mesh and the thickness.", "The moments are sizes, for each element's outermost atoms, however deep those lie. Each is within a sphere whose radius is about 0.4 of its atom's shortest bond, so a change in that bond at the face changes the value by that alone.", "The cut leaves half of one plane on each side, and a face that ends in a whole plane can have very different values.", "The slab is bare and stoichiometric. A learned potential (PET-OMat) chose its cut and starting positions, from which r²SCAN relaxed it. A reconstruction may have been missed, and no other thickness was tried.", "The remaining notes are on the crystal's structure and ground state.", "Dy is calculated as trivalent, with its 4f electrons held in the core, so their moment and levels are left out. Its PAW file is pslibrary's, regenerated with an added f projector that was set by agreement with VASP.", "r²SCAN can give a metal moments that are too large, or that the real one lacks, and can choose the wrong order.", "r²SCAN's large moments on Cr made several metals' volumes over 5% too large in our tests."], "caution": "The crystal's structure or ground state is in some doubt; see the notes after the results.", "values": {"surface_energy_J_per_m2": 1.56, "work_function_eV": 4.12, "tensile_surface_stress_averaged_over_directions_N_per_m": 0.3, "outer_atoms_move_out_from_slab_middle_A": {"Dy": -0.06, "Ge": -0.07}, "moment_within_spheres_of_topmost_atoms_μB": {"Cr": {"least": 2.73, "greatest": 3.36}}, "their_moment_within_spheres_in_the_crystal_μB": {"Cr": 2.77}}, "structure": {"cell": {"a": 8.279, "b": 9.365, "c": 5.289}, "sites": [["Dy", "2a", 0, 0, 0], ["Cr", "4c", 0.2527, 0, 0.4793], ["Cr", "8f", 0.2507, 0.2437, 0.2618], ["Ge", "4c", 0.3471, 0, 0.9798], ["Ge", "4d", 0, 0.1621, 0.5073], ["Ge", "4e", 0.5, 0.1646, 0.5141]], "relaxed_in": "r²SCAN", "starting_structure": "a calculated one from the Materials Project", "slab": {"atoms": 52, "thickness_A": 16.6, "surface_cell": {"a": 5.29, "b": 9.36, "gamma": 90.0}}}, "ground_state": {"method": "r²SCAN", "program": "our DFT code", "energy_above_hull_meV_per_atom": 0, "magnetic_order_without_4f_moments": "antiferromagnetic"}, "notes_on_the_results": {"notes": ["The cut breaks 24.2 Cr–Ge (2.57 to 2.63 Å), 12.1 Dy–Cr (3.29 to 3.38 Å) and 12.1 Dy–Ge (2.88 to 3.16 Å) bonds per nm², for the two new faces together.", "Another cut of this face gives 1.37 J/m², as the mean of its two sides.", "The remaining notes are on the crystal's structure and ground state.", "The crystal's relaxation began in space group P6/mmm with 13 atoms in the primitive cell, and didn't keep that symmetry.", "A non-collinear magnetic order, of which none was calculated, is likely to be lower."]}, "run_times": {"this_property": ["The learned potential PET-OMat, first guess at the structure, which DFT may not use (26 atoms): 16 s on 4 vCPUs (AMD EPYC).", "The learned potential PET-OMat, screening and relaxations of candidate slabs, 3 runs (at most 96 atoms): from 37 s (1 face) to 99 s (7 faces) on 16 vCPUs, summing to 3.9 min.", "Our DFT code, r²SCAN relaxation in a fixed cell, 4 runs (spin-polarised, cell with vacuum): from 2.6 min (52 atoms, 28 k-points, 6 steps) to 6.6 min (78 atoms, 20 k-points, 7 steps) on 16 vCPUs (AMD EPYC), summing to 22 min.", "Our DFT code, r²SCAN single point, 7 runs (spin-polarised): from 82 s (26 atoms, 539 k-points) to 5.0 min (52 atoms, 66 k-points, cell with vacuum) on 16 vCPUs (AMD EPYC), summing to 23 min.", "Together these used 13 vCPU-hours.", "These runs were for 4 cuts of its faces together."]}}